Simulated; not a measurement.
{"formula": "Ca3InN3", "space_group": "P6_3/m", "property": "relaxed structure and formation energy", "method": {"name": "r²SCAN", "program": "dft", "known_error": "On compounds other than oxides and halides in our tests, it missed measured formation enthalpies by 0.06 eV per atom and volumes by 1.6% on average. Its competing phases and elements may have used any of our builds. Put on one zero, their energies agreed within 0.13 meV per atom in nine of ten, but about one magnetic run in fifty ended in another state."}, "notes": ["A learned potential took the relaxation's first steps, and DFT finished it. No distortion of lower symmetry was looked for, except any that an order of spins or orbitals brings, so the crystal may be unstable against one.", "The hull is built from a list of measured and predicted phases of these elements, in the same method. Most of those were relaxed by a learned potential and then loosely by DFT, which in a few left the potential's cell as it was.", "The formation energy is relative to fcc Ca, tetragonal In and N₂ molecules.", "The relaxed crystal is itself among the listed phases, one from the Materials Project."], "values": {"formation_energy_eV_per_atom": -0.736, "energy_above_hull_meV_per_atom": 76, "cohesive_energy_eV_per_atom": 4.02, "band_gap_eV": 0.9, "gap_is_direct": false, "least_direct_gap_eV": 1.22, "density_g_per_cm3": 3.82, "volume_Å3_per_atom": 17.19, "magnetic_order": "none", "dimensions_of_bonding": 3, "is_polar": false, "nearest_neighbours_Å": {"In–N": 2.1, "Ca–N": 2.4}, "neighbours": {"Ca": "5 N at 2.40 to 2.78 Å", "In": "3 N at 2.10 Å [InN₃ trigonal plane]", "N": "1 In at 2.10 Å and 5 Ca at 2.40 to 2.78 Å"}, "shortest_distances_of_other_pairs_Å": {"Ca–In": 2.93, "Ca–Ca": 3.43}, "lowest_mixture_of_other_formulas": [{"formula": "CaN", "space_group": "C2/m", "share_of_atoms": 0.571, "formation_energy_eV_per_atom": -0.856, "structure_is_by_analogy": true}, {"formula": "CaInN", "space_group": "Cmcm", "share_of_atoms": 0.429, "formation_energy_eV_per_atom": -0.752, "structure_is_from": "our own calculations"}], "energy_above_that_mixture_meV_per_atom": 76}, "structure": {"cell": {"a": 7.42, "c": 5.047}, "sites": [["Ca", "6h", 0.3396, 0.0652, 0.25], ["In", "2c", "1/3", "2/3", 0.25], ["N", "6h", 0.0663, 0.6974, 0.25]], "relaxed_in": "r²SCAN", "before_relaxation": {"source": "a calculated one from the Materials Project", "space_group": "P6_3/m", "cell": {"a": 7.478, "c": 5.088}, "sites": [["Ca", "6h", 0.3395, 0.0664, 0.25], ["In", "2c", "1/3", "2/3", 0.25], ["N", "6h", 0.0669, 0.6999, 0.25]]}}, "notes_on_the_results": {"notes": ["Through its 5 N, Ca shares edges with 6 Ca and 1 In, and corners with 8 Ca (Ca–N–Ca 97 to 170°) and 3 In. Through its 3 N, In shares edges with 3 Ca, and corners with 9 Ca.", "Another structure of this formula, one built by analogy with a form of Ca₃AlN₃, in space group P2_1/c, lies 19 meV per atom below the crystal. That structure has a formation energy of −0.756 eV per atom and 16.5 Å³ per atom, and is listed with 28 atoms in its primitive cell. On its own mesh of k-points, that structure's gap is 1.8 eV in r²SCAN.", "No moments survive from a start with parallel spins.", "The band gap is indirect, from a point near k = (0.38, 0.06, 0) to Γ. The least direct gap lies at Γ. Here k is in the reciprocal axes of the conventional cell.", "At its size, the gap in r²SCAN is typically 20 to 40% too narrow, by our tests, and can be under half the real one."]}, "run_times": {"relaxation_and_ground_state": ["The learned potential PET-MAD, first guess at the structure, which DFT may not use (14 atoms): 14 s on 4 vCPUs (AMD EPYC).", "r²SCAN single point, 2 runs (14 atoms): 7 s (45 k-points, spin-polarised) and 18 s (200 k-points) on 4 vCPUs.", "r²SCAN relaxation (14 atoms, 96 k-points, 5 steps): 10 s on 4 vCPUs (Intel Xeon 6975P-C).", "r²SCAN single point with band energies, 3 runs (14 atoms, 150 k-points): from 9 s (bands at 17 k-points) to 16 s (bands at 14 k-points) on 4 vCPUs (Intel Xeon), summing to 41 s.", "Together these used 6.0 vCPU-minutes."]}}